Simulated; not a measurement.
{"formula": "IrAl4Ge", "space_group": "I4_1/amd", "property": "Bader charges", "method": {"name": "r²SCAN, with Bader's analysis of the density", "program": "our DFT code", "known_error": "In our tests on over 100 crystals, our DFT code's and VASP's mean charges of an element differed by 0.01 e in the median, and by about 0.3 e at most, in perchlorates, where our DFT code's match a calculation with all the electrons."}, "notes": ["A Bader charge is not an oxidation state: in a salt it's usually smaller, and in an alloy it also counts how the atoms share the space.", "Our own script averages the atoms' charges, and gives any maximum of the density on a bond between two like atoms of a non-metal or metalloid to those atoms.", "Electrons between the atoms, as in an electride, count as an atom's unless the density has a maximum there.", "The values leave out spin–orbit coupling."], "structure": {"origin_choice": 2, "cell": {"a": 5.985, "c": 11.818}, "sites": [["Ir", "4a", 0, 0.75, 0.125], ["Al", "16f", 0.227, 0, 0], ["Ge", "4b", 0, 0.25, 0.375]], "relaxed_in": "r²SCAN", "starting_structure": "a calculated one from the Alexandria database"}, "values": {"mean_charges_e": {"Ir": -4.96, "Al": 1.87, "Ge": -2.54}, "mean_basin_volumes_Å3": {"Ir": 42.1, "Al": 7.7, "Ge": 32.9}}, "ground_state": {"method": "r²SCAN", "program": "our DFT code", "energy_above_hull_meV_per_atom": 0, "magnetic_order": "none"}, "run_times": {"this_property": ["Our DFT code, r²SCAN single point with Bader charges (12 atoms, 432 k-points): 31 s on 4 vCPUs (AMD EPYC)."]}}